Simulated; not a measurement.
{"formula": "HoH2Br", "space_group": "R-3m", "property": "relaxed structure and formation energy", "method": {"name": "r²SCAN+rVV10", "program": "our DFT code", "known_error": "On layered crystals in our tests, it missed measured formation enthalpies by 0.08 eV per atom and volumes by 1.9% on average. Its competing phases and elements may have used any of our builds. Put on one zero, their energies agreed within 0.13 meV per atom in nine of ten, but about one magnetic run in fifty ended in another state."}, "notes": ["A learned potential took the relaxation's first steps, and DFT finished it. No distortion of lower symmetry was looked for, except any that an order of spins or orbitals brings, so the crystal may be unstable against one.", "The hull is built from a list of measured and predicted phases of these elements, in the same method. Most of those were relaxed by a learned potential and then loosely by DFT, which in a few left the potential's cell as it was.", "The formation energy leaves out zero-point energy, which matters with so much hydrogen.", "A label such as H1 counts that element's sites, in the structure's order.", "Our list of phases has no other structure of this formula, so none was compared.", "Ho is calculated as trivalent, with its 4f electrons held in the core, so their moment and levels are left out. Its PAW file is pslibrary's, regenerated with an added f projector that was set by agreement with VASP.", "Holding 4f in the core leaves false steps in formation energy from one lanthanide to the next. The energy above the hull mostly cancels these steps. A frozen 4f shell overstates the lanthanides' contraction. In our r²SCAN tests against measured cells, insulators' volumes were typically 2% too large with Pr or Nd and 1 to 2% too small with Dy to Tm, against 0.5% too large with Y, La or Lu.", "The gap in r²SCAN+rVV10 is typically 20 to 30% too narrow, by our tests."], "structure": {"cell": {"a": 3.706, "c": 30.67}, "sites": [["Ho", "6c", 0, 0, 0.1152], ["H", "6c", 0, 0, 0.1865], ["H", "6c", 0, 0, 0.4548], ["Br", "6c", 0, 0, 0.281]], "relaxed_in": "r²SCAN+rVV10", "before_relaxation": {"source": "a calculated one, made by putting other elements into a structure from the Materials Project or the Crystallography Open Database and relaxing it with the learned potential PET-OMat", "space_group": "R-3m", "cell": {"a": 3.739, "c": 33.016}, "sites": [["Ho", "6c", 0, 0, 0.1185], ["H", "6c", 0, 0, 0.1853], ["H", "6c", 0, 0, 0.4579], ["Br", "6c", 0, 0, 0.2735]]}}, "values": {"formation_energy_eV_per_atom": -1.276, "energy_above_hull_meV_per_atom": 0, "band_gap_eV": 2.0, "gap_is_direct": false, "least_direct_gap_eV": 2.31, "density_g_per_cm3": 6.74, "volume_Å3_per_atom": 15.2, "magnetic_order_without_4f_moments": "none", "dimensions_of_bonding": 2, "is_polar": false, "nearest_neighbours_Å": {"Ho–H": 2.15, "Ho–Br": 2.88}, "neighbours": {"Ho": "7 H (3 at 2.15, 1 at 2.19 and 3 at 2.35 Å) and 3 Br at 2.88 Å", "H1": "4 Ho (1 at 2.19 and 3 at 2.35 Å)", "H2": "3 Ho at 2.15 Å", "Br": "3 Ho at 2.88 Å"}, "shortest_distances_of_other_pairs_Å": {"Ho–Ho": 3.71}, "lowest_mixture_of_other_formulas": [{"formula": "HoH3", "space_group": "P-3c1", "share_of_atoms": 0.5, "formation_energy_eV_per_atom": -0.754, "structure_is_from": "the Materials Project"}, {"formula": "HoHBr2", "space_group": "P6_3/mmc", "share_of_atoms": 0.5, "formation_energy_eV_per_atom": -1.763, "structure_is_by_analogy": true}], "energy_above_that_mixture_meV_per_atom": -17}, "notes_on_the_results": {"notes": ["Through its 7 H and 3 Br, Ho shares faces with 6 Ho, and edges with 3 Ho.", "The strongest bonds, judged by their lengths, form layers, and the shortest contact between those is Br–Br at 3.86 Å.", "The formation energy is relative to hcp Ho (taken without spin, though weak 5d moments would lower that metal by about 20 meV per atom in r²SCAN with 4f frozen), H₂ molecules and solid Br₂.", "The relaxed crystal is itself among the listed phases, one built by analogy with a form of TbH₂Br.", "No moments survive from a start with parallel spins.", "The band gap is indirect, from Γ to a point near k = (0.1, 0.1, 0). The least direct gap lies at Γ. Here k is in the reciprocal axes of the conventional cell."]}, "run_times": {"relaxation_and_ground_state": ["The learned potential PET-OMat, first guess at the structure, which DFT may not use (8 atoms): 9 s on 4 vCPUs (Intel Xeon).", "Our DFT code, r²SCAN+rVV10 single point (8 atoms, 100 k-points, spin-polarised): 16 s on 4 vCPUs (Intel Xeon).", "Our DFT code, r²SCAN+rVV10 relaxation, 2 runs (8 atoms, 100 k-points): 8 s (2 steps) and 19 s (7 steps) on 4 vCPUs (Intel Xeon).", "Our DFT code, r²SCAN+rVV10 relaxation (8 atoms, 432 k-points, 2 steps): 9 s on 16 vCPUs (Intel Xeon).", "Our DFT code, r²SCAN+rVV10 single point with band energies, 2 runs (8 atoms, 100 k-points): 5 s (bands at 17 k-points) and 11 s (bands at 81 k-points) on 4 vCPUs (Intel Xeon).", "Together these used 6.9 vCPU-minutes."]}}